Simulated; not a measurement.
{"formula": "HgCd2S3", "space_group": "Cc", "property": "point defect", "of": {"defect": "Li on Cd's site", "site": ["Cd", "4a", 0.4985, 0.0829, 0.5002]}, "method": {"name": "HSE06 supercell at one k-point, with the atoms held where r²SCAN+rVV10 left them after a search in PBEsol, and corrected for its size", "program": "VASP 6.6.1, with our DFT code for the band gap and the permittivities, and pydefect 0.10.1 for the correction", "known_error": "Only two deep acceptors' levels were checked, which were 0.06 and 0.13 eV deeper than measured."}, "notes": ["This Li has no valence electron left to give once the defect's charge is −1, so at +1 the further holes are on the host's atoms, some of which may have formed a new bond. Only the nearest neighbours are listed, so longer bonds may be left out.", "The remaining notes are on the crystal's structure and ground state.", "Without spin–orbit coupling, a narrow gap in r²SCAN+rVV10 of a compound of Sb, Te, Hg or Tl can be too wide as well as too narrow."], "caution": "Some of these results are doubtful; see the notes after them.", "structure": {"cell": {"a": 7.182, "b": 12.436, "c": 7.188, "beta": 109.53}, "sites": [["Hg", "4a", 0, 0.0841, 0], ["Cd", "4a", 0.0001, 0.25, 0.5002], ["Cd", "4a", 0.4985, 0.0829, 0.5002], ["S", "4a", 0.3729, 0.4159, 0.123], ["S", "4a", 0.3739, 0.2483, 0.6266], ["S", "4a", 0.3774, 0.0837, 0.1266]], "relaxed_in": "r²SCAN+rVV10", "starting_structure": "a calculated one from the Alexandria database"}, "values": {"host_band_gap_eV": 1.52, "stable_charges": [1, -1], "transition_levels": [{"charges": "+1/-1", "above_valence_band_eV": 0.3, "below_conduction_band_eV": 1.22}]}, "ground_state": {"method": "r²SCAN+rVV10", "program": "our DFT code", "energy_above_hull_meV_per_atom": 18, "magnetic_order": "none"}, "notes_on_the_results": {"notes": ["Charges from +1 to −1 were calculated, in a supercell of 48 atoms whose images lie 11.0 Å apart. There, at one mean-value k-point, away from Γ, VASP relaxed nine defect structures with PBEsol, and then, with r²SCAN+rVV10, the best at each charge that the defect held. A relaxation stops, often at its first step in the second functional, once it is predicted to gain under 4 meV more in the first or 8 meV in the second, and that gain is counted. One that runs out of steps may have up to 50 meV left. The size correction (after Kumagai and Oba) uses a static permittivity of 11.8 to 12.6 by axis. Of two sites it is on the one that is lowest at a charge of −1, by 0.00 eV in PBEsol. Its other charges were started only there, and on another site its levels may differ.", "VASP then ran HSE06 on two of the defect's structures and on the perfect cell, with the atoms held. Those are the states that were stable in r²SCAN or might become so, and the hybrid hasn't tested any other charge. The valence-band top is the perfect cell's highest level, moved by r²SCAN's step from its k-point to the true top, and the gap of 1.5 eV is HSE06's by our DFT code. These values leave out spin–orbit coupling, which hardly changes the ground state's gap.", "As the Fermi level rises through the gap, the defect's charge goes from +1 to −1. (+1/−1) lies 0.30 eV above the valence-band top and 1.22 eV below the conduction-band bottom. It takes more than one electron at once (negative U), and there the charge 0 lies 0.25 eV higher by a hydrogen-like estimate.", "Counting from the valence-band top, the study from r²SCAN+rVV10's energies, in the same gap, has (+1/−1) at 0.15 eV.", "At a charge of −1, it has 4 S at 2.43 Å, where Cd had 4 S at 2.53 Å. At a charge of +1, it has 4 S at 2.31 to 2.42 Å, where Cd had 4 S at 2.53 Å, and lies 0.4 Å off the site, and 2 S atoms have moved 1.0 to 1.1 Å off their sites."]}, "run_times": {"this_property": ["Our DFT code, r²SCAN single point, 2 runs (12 atoms): 10 s (32 k-points) and 32 s (135 k-points) on 4 vCPUs (AMD EPYC).", "Our DFT code, r²SCAN single point with band energies (12 atoms, 84 k-points, bands at 150 k-points): 22 s on 16 vCPUs (AMD EPYC).", "Our DFT code, r²SCAN single point with band energies, 2 runs (12 atoms): 18 s (4×4×4 k-mesh, bands at 4 k-points) and 33 s (84 k-points, bands at 5 k-points) on 4 vCPUs (AMD EPYC).", "Our DFT code, HSE06 single point (12 atoms, 63 k-points): 2.4 min on 16 vCPUs (AMD EPYC).", "Our DFT code, r²SCAN DFPT Γ-point phonons, permittivity and Born charges with their ground state (12 atoms, 84 k-points, 288-point k-mesh for the density and further k-points of its own for the field's response): 5.0 min on 16 vCPUs (AMD EPYC).", "pydefect, finite-size charge corrections, 10 runs: 2 to 3 s each on 4 vCPUs, summing to 25 s.", "Its runs, timed or not, include those on the perfect crystal, and the semilocal search for the defect's structures."]}}